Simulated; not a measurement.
{"series": "Core levels after a step on bare Ir(111): W(CO)₆ loses one CO after another, the first as it arrives from the gas", "what_changes": "the number of ligands already lost", "about": "These values are gathered from the members' own records, and the series may have further members that aren't given here. A pair of members is compared in the methods that have both. The methods disagree on it if two put it in opposite orders, each by more than any stated margin, and it's otherwise too close to tell if one is within that margin. Signs are counted likewise. A percentage is null where the mean size is within the margin. Agreement between methods doesn't show that they're right.", "quantities": [{"quantity": "W 4f7/2 binding energy from the Fermi level, in eV", "methods_and_checks": ["Plane-wave PAW DFT in VASP 6.6.1, as the difference of total energies with and without a core hole, corrected on a surface for the hole's periodic images. Each functional takes the same structure, which r²SCAN+rVV10 in our DFT code relaxed, mostly from a learned potential's proposal. Each element's binding energies are tied to one measured line, so the functionals' agreement on their size shows little, and it's their changes between members that test them. The runs have a frozen core, and on our test molecules r²SCAN's 2p shifts of Al, Si, P and S were on average 6 to 7% larger than all-electron PySCF's, by up to 0.6 eV, and some metals' were off by as large a share or more. A small shift whose initial- and final-state parts nearly cancel can be off by a larger one. A member with unlike atoms of an element gives the sort that its note names. Unless the quantity names an element, that atom can be of another element from one member to the next, as the one that binds comes first. Outside metals each face has its own zero, its vacuum level, so a change of binding energy between faces includes that of their potentials, and spectra wouldn't show it as it stands. Members can differ in their site and coverage, and their own records have the known errors."], "members": [{"member": "0", "note": "4f7/2 of W in C5O5W, bonded to 5 C, and to 3 Ir of the surface; its own record has a doubt; its sort is unchecked against measurements", "r²SCAN": 30.96, "RPBE": 30.99, "PBEsol": 30.95}, {"member": "1", "note": "4f7/2 of W in C4O4W, bonded to 4 C, and to 3 Ir of the surface; its sort is unchecked against measurements", "r²SCAN": 30.96, "RPBE": 30.98, "PBEsol": 30.94}], "agreement": {"margin": 0.1, "all methods": {"on_each_member's_sign": {"agree": 2, "disagree": 0}, "on_each_pair's_order": {"agree": 0, "disagree": 0, "too_close_to_tell": 1}}, "RPBE against r²SCAN": {"on_each_member's_sign": {"agree": 2, "disagree": 0}, "on_each_pair's_order": {"agree": 0, "disagree": 0, "too_close_to_tell": 1}, "mean_difference": 0.025, "mean_absolute_difference_as_percent_of_the_mean_size": 0.1, "mean_absolute_difference_in_changes_between_members_as_percent_of_their_mean_size": null}, "PBEsol against r²SCAN": {"on_each_member's_sign": {"agree": 2, "disagree": 0}, "on_each_pair's_order": {"agree": 0, "disagree": 0, "too_close_to_tell": 1}, "mean_difference": -0.015, "mean_absolute_difference_as_percent_of_the_mean_size": 0.0, "mean_absolute_difference_in_changes_between_members_as_percent_of_their_mean_size": null}}}, {"quantity": "C 1s binding energy from the Fermi level, in eV", "methods_and_checks": ["Plane-wave PAW DFT in VASP 6.6.1, as the difference of total energies with and without a core hole, corrected on a surface for the hole's periodic images. Each functional takes the same structure, which r²SCAN+rVV10 in our DFT code relaxed, mostly from a learned potential's proposal. Each element's binding energies are tied to one measured line, so the functionals' agreement on their size shows little, and it's their changes between members that test them. The runs have a frozen core, and on our test molecules r²SCAN's 2p shifts of Al, Si, P and S were on average 6 to 7% larger than all-electron PySCF's, by up to 0.6 eV, and some metals' were off by as large a share or more. A small shift whose initial- and final-state parts nearly cancel can be off by a larger one. A member with unlike atoms of an element gives the sort that its note names. Unless the quantity names an element, that atom can be of another element from one member to the next, as the one that binds comes first. Outside metals each face has its own zero, its vacuum level, so a change of binding energy between faces includes that of their potentials, and spectra wouldn't show it as it stands. Members can differ in their site and coverage, and their own records have the known errors."], "members": [{"member": "0", "note": "1s of C in CO, bonded to O, and to Ir of the surface; its own record has a doubt; its sort is unchecked against measurements", "r²SCAN": 286.12, "RPBE": 285.93, "PBEsol": 286.14}, {"member": "1", "note": "1s of C in CO, bonded to O, and to Ir of the surface; its sort is unchecked against measurements", "r²SCAN": 286.14, "RPBE": 285.95, "PBEsol": 286.15}], "agreement": {"margin": 0.1, "all methods": {"on_each_member's_sign": {"agree": 2, "disagree": 0}, "on_each_pair's_order": {"agree": 0, "disagree": 0, "too_close_to_tell": 1}}, "RPBE against r²SCAN": {"on_each_member's_sign": {"agree": 2, "disagree": 0}, "on_each_pair's_order": {"agree": 0, "disagree": 0, "too_close_to_tell": 1}, "mean_difference": -0.19, "mean_absolute_difference_as_percent_of_the_mean_size": 0.1, "mean_absolute_difference_in_changes_between_members_as_percent_of_their_mean_size": null}, "PBEsol against r²SCAN": {"on_each_member's_sign": {"agree": 2, "disagree": 0}, "on_each_pair's_order": {"agree": 0, "disagree": 0, "too_close_to_tell": 1}, "mean_difference": 0.015, "mean_absolute_difference_as_percent_of_the_mean_size": 0.0, "mean_absolute_difference_in_changes_between_members_as_percent_of_their_mean_size": null}}}, {"quantity": "O 1s binding energy from the Fermi level, in eV", "methods_and_checks": ["Plane-wave PAW DFT in VASP 6.6.1, as the difference of total energies with and without a core hole, corrected on a surface for the hole's periodic images. Each functional takes the same structure, which r²SCAN+rVV10 in our DFT code relaxed, mostly from a learned potential's proposal. Each element's binding energies are tied to one measured line, so the functionals' agreement on their size shows little, and it's their changes between members that test them. The runs have a frozen core, and on our test molecules r²SCAN's 2p shifts of Al, Si, P and S were on average 6 to 7% larger than all-electron PySCF's, by up to 0.6 eV, and some metals' were off by as large a share or more. A small shift whose initial- and final-state parts nearly cancel can be off by a larger one. A member with unlike atoms of an element gives the sort that its note names. Unless the quantity names an element, that atom can be of another element from one member to the next, as the one that binds comes first. Outside metals each face has its own zero, its vacuum level, so a change of binding energy between faces includes that of their potentials, and spectra wouldn't show it as it stands. Members can differ in their site and coverage, and their own records have the known errors."], "members": [{"member": "0", "note": "1s of O in C5O5W, bonded to C; the mean of 2 at 530.83 and 3 at 532.11 in r²SCAN; its own record has a doubt; its sort is unchecked against measurements", "r²SCAN": 531.6, "RPBE": 531.56, "PBEsol": 531.64}, {"member": "1", "note": "1s of O in C4O4W, bonded to C; its sort is unchecked against measurements", "r²SCAN": 531.75, "RPBE": 531.71, "PBEsol": 531.79}], "agreement": {"margin": 0.1, "all methods": {"on_each_member's_sign": {"agree": 2, "disagree": 0}, "on_each_pair's_order": {"agree": 1, "disagree": 0}}, "RPBE against r²SCAN": {"on_each_member's_sign": {"agree": 2, "disagree": 0}, "on_each_pair's_order": {"agree": 1, "disagree": 0}, "mean_difference": -0.04, "mean_absolute_difference_as_percent_of_the_mean_size": 0.0, "mean_absolute_difference_in_changes_between_members_as_percent_of_their_mean_size": 0.0}, "PBEsol against r²SCAN": {"on_each_member's_sign": {"agree": 2, "disagree": 0}, "on_each_pair's_order": {"agree": 1, "disagree": 0}, "mean_difference": 0.04, "mean_absolute_difference_as_percent_of_the_mean_size": 0.0, "mean_absolute_difference_in_changes_between_members_as_percent_of_their_mean_size": 0.0}}}, {"quantity": "shift from the substrate's own line, of a surface atom that the species has changed, in eV", "methods_and_checks": ["Plane-wave PAW DFT in VASP 6.6.1, as the difference of total energies with and without a core hole, corrected on a surface for the hole's periodic images. Each functional takes the same structure, which r²SCAN+rVV10 in our DFT code relaxed, mostly from a learned potential's proposal. Each element's binding energies are tied to one measured line, so the functionals' agreement on their size shows little, and it's their changes between members that test them. The runs have a frozen core, and on our test molecules r²SCAN's 2p shifts of Al, Si, P and S were on average 6 to 7% larger than all-electron PySCF's, by up to 0.6 eV, and some metals' were off by as large a share or more. A small shift whose initial- and final-state parts nearly cancel can be off by a larger one. A member with unlike atoms of an element gives the sort that its note names. Unless the quantity names an element, that atom can be of another element from one member to the next, as the one that binds comes first. Outside metals each face has its own zero, its vacuum level, so a change of binding energy between faces includes that of their potentials, and spectra wouldn't show it as it stands. Members can differ in their site and coverage, and their own records have the known errors."], "members": [{"member": "0", "note": "4f7/2 of surface Ir bonded to 9 Ir, and to C of the species; its own record has a doubt; its sort is unchecked against measurements", "r²SCAN": 0.24, "RPBE": 0.2, "PBEsol": 0.18}, {"member": "1", "note": "4f7/2 of surface Ir bonded to 9 Ir, and to C of the species; its sort is unchecked against measurements", "r²SCAN": 0.3, "RPBE": 0.25, "PBEsol": 0.22}], "agreement": {"margin": 0.1, "all methods": {"on_each_member's_sign": {"agree": 2, "disagree": 0}, "on_each_pair's_order": {"agree": 0, "disagree": 0, "too_close_to_tell": 1}}, "RPBE against r²SCAN": {"on_each_member's_sign": {"agree": 2, "disagree": 0}, "on_each_pair's_order": {"agree": 0, "disagree": 0, "too_close_to_tell": 1}, "mean_difference": -0.045, "mean_absolute_difference_as_percent_of_the_mean_size": 16.7, "mean_absolute_difference_in_changes_between_members_as_percent_of_their_mean_size": null}, "PBEsol against r²SCAN": {"on_each_member's_sign": {"agree": 2, "disagree": 0}, "on_each_pair's_order": {"agree": 0, "disagree": 0, "too_close_to_tell": 1}, "mean_difference": -0.07, "mean_absolute_difference_as_percent_of_the_mean_size": 25.9, "mean_absolute_difference_in_changes_between_members_as_percent_of_their_mean_size": null}}}]}